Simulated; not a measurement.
{"formula": "BaBi5", "space_group": "Immm", "property": "optical response and colour of a metal", "method": {"name": "r²SCAN+rVV10", "program": "dft", "known_error": "In our tests on 21 metals, its reflectance near 633 nm missed the measured one by 4 percentage points in the median, but by 19 to 28 in copper, TiN and AuAl₂, and in an earlier test by 38 in VN."}, "notes": ["The spectrum is that of independent particles, without local fields or spin–orbit coupling. The free electrons' damping isn't calculated, but taken as 0.1 eV. The transitions between bands are smeared by 0.1 eV, and their lifetimes, which would smooth peaks and dips, are left out.", "A reflectance is a flat surface's at normal incidence, and the colour is that of its mirror reflection in daylight. They and ε are means over polarisations. The film is free-standing and has that mean ε, and the sunlight is AM1.5G. The sphere is far smaller than the wavelength, and a value for a range is a mean over photon energy.", "The lowest plasmon is taken as the first energy at which ε₁ rises through zero with an ε₂ under 2, or under 5 if that zero is sharp. The strongest peak of energy loss can lie far higher. Over 8 eV ε₁ often grazes zero, so the plasmon can be many eV wide, and another zero could have counted. Its energy hasn't been tested against measurement."], "caution": "The crystal's structure or ground state is in some doubt; see the notes after the results.", "values": {"unscreened_plasma_energy_of_free_electrons_eV": 5.42, "least_unscreened_plasma_energy_over_polarisations_eV": 4.37, "polarisation_of_plasmon_and_onset": "along a", "lowest_plasmon_eV": 11.72, "interband_onset_eV": null, "reflectance_percent": {"450 nm": 65, "550 nm": 69, "633 nm": 68, "650 nm": 68}, "permittivity_at_633_nm": {"ε1": -13, "ε2": 20}, "interband_ε2": {"0.5 eV": 99, "0.75 eV": 60, "1 eV": 45, "1.25 eV": 35, "1.5 eV": 24, "2 eV": 19, "3 eV": 10, "5 eV": 5.0}, "plasmonic_quality_−ε1/ε2_at_633_nm": 0.65, "colour_CIELAB": {"L*": 86, "a*": -1, "b*": 3, "C*": 3}, "sunlight_absorbed_by_an_opaque_piece_percent": 28, "daylight_through_a_10_nm_film_percent": 24, "width_of_hyperbolic_range_eV": 0.0, "absorption_of_a_small_sphere_in_water_um2_per_um3": {"400 to 700 nm": 15, "700 to 1350 nm": 3.7}, "mean_interband_ε2_from_800_to_2500_nm": 48}, "structure": {"cell": {"a": 5.062, "b": 7.119, "c": 11.428}, "sites": [["Ba", "2a", 0, 0, 0], ["Bi", "2d", 0.5, 0, 0.5], ["Bi", "8l", 0, 0.2143, 0.3348]], "relaxed_in": "r²SCAN+rVV10", "starting_structure": "a calculated one from the Alexandria database"}, "ground_state": {"method": "r²SCAN+rVV10", "program": "dft", "energy_above_hull_meV_per_atom": 58, "magnetic_order": "none"}, "notes_on_the_results": {"notes": ["The free electrons' plasma energy is 5.42 eV (6.7 along a, 4.4 along b and 5.0 along c). The plasmon is given for light polarised along a, where the crystal conducts best. With the transitions between bands, the lowest plasmon lies at 11.72 eV, where that polarisation's ε₁ rises through zero and ε₂, with the free electrons' part, is 0.69.", "For light polarised along a, the ε₂ of the transitions between bands is already over 1 at 0.3 eV, the lowest energy that is looked at, so no onset is given. A clear window, in which it stays under 1 just above the plasmon, is looked for only where the plasmon lies under 5 eV.", "At 633 nm, by axis, ε is −24 + 20i along a, −1.6 + 21i along b and −13 + 18i along c. Depending on the polarisation, it reflects 79% along a, 56% along b and 69% along c, a contrast of 23 points.", "The absorption of a small sphere of it in water has no strong, clear peak between 0.5 and 5 eV, but rises to 113 μm² per μm³ by 5 eV. The sphere's plasmon needs ε₁ near −3.5 and a small ε₂.", "The remaining notes are on the crystal's structure and ground state.", "Learned potentials relaxed some other structures of this formula and put them higher, and DFT didn't calculate them, so one may still be lower."]}, "run_times": {"this_property": ["r²SCAN+rVV10 single point with independent-particle optics (6 atoms, 300 k-points, 150-point k-mesh for the optics, 105 bands, k·p interpolation between the k-points): 62 s on 4 vCPUs (AMD EPYC)."]}}